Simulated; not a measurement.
{"formula": "Y3Si3O10F", "space_group": "P2_1/c", "property": "Bader charges", "method": {"name": "r²SCAN, with Bader's analysis of the density", "program": "our DFT code", "known_error": "In our tests on over 100 crystals, our DFT code's and VASP's mean charges of an element differed by 0.01 e in the median, and by about 0.3 e at most, in perchlorates, where our DFT code's match a calculation with all the electrons."}, "notes": ["Sites are numbered by element in the order of the structure's list, and are given only where an element's atoms differ by 0.05 e or more.", "A Bader charge is not an oxidation state: in a salt it's usually smaller, and in an alloy it also counts how the atoms share the space.", "Our own script averages the atoms' charges, and gives any maximum of the density on a bond between two like atoms of a non-metal or metalloid to those atoms.", "The remaining notes are on the crystal's structure and ground state.", "The gap in r²SCAN is typically 20 to 30% too narrow, by our tests."], "structure": {"cell": {"a": 7.331, "b": 11.161, "c": 11.934, "beta": 120.31}, "sites": [["Y", "4e", 0.0942, 0.2293, 0.1887], ["Y", "4e", 0.2444, 0.0318, 0.9817], ["Y", "4e", 0.3051, 0.098, 0.5039], ["Si", "4e", 0.2143, 0.5378, 0.2083], ["Si", "4e", 0.2165, 0.5862, 0.7407], ["Si", "4e", 0.3781, 0.7452, 0.1112], ["O", "4e", 0.0064, 0.6045, 0.1924], ["O", "4e", 0.011, 0.144, 0.8032], ["O", "4e", 0.1513, 0.0246, 0.1379], ["O", "4e", 0.1546, 0.0885, 0.6295], ["O", "4e", 0.2139, 0.6807, 0.4835], ["O", "4e", 0.3035, 0.6093, 0.1234], ["O", "4e", 0.3501, 0.55, 0.8918], ["O", "4e", 0.3875, 0.6772, 0.7317], ["O", "4e", 0.3957, 0.5218, 0.361], ["O", "4e", 0.3965, 0.2274, 0.3798], ["F", "4e", 0.2554, 0.2153, 0.0602]], "relaxed_in": "r²SCAN", "starting_structure": "a measured one from the Crystallography Open Database"}, "values": {"mean_charges_e": {"Y": 2.33, "Si": 3.32, "O": -1.61, "F": -0.82}, "charges_of_unlike_sites_e": {"O1": -1.6, "O2": -1.59, "O3": -1.6, "O4": -1.58, "O5": -1.6, "O6": -1.69, "O7": -1.59, "O8": -1.7, "O9": -1.6, "O10": -1.59}, "mean_basin_volumes_Å3": {"Y": 12.4, "Si": 2.8, "O": 15.2, "F": 13.3}}, "ground_state": {"method": "r²SCAN", "program": "our DFT code", "energy_above_hull_meV_per_atom": 0, "magnetic_order": "none"}, "run_times": {"this_property": ["Our DFT code, r²SCAN single point with Bader charges (68 atoms, 48 k-points): 49 s on 16 vCPUs (AMD EPYC)."]}}